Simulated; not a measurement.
{"formula": "TlSrIO6", "space_group": "P-31c", "property": "refractive index and optical absorption", "method": {"name": "r²SCAN by independent particles, moved to HSE06's gap, without excitons, local fields, phonons or spin–orbit coupling", "program": "dft", "known_error": "In our tests on 54 crystals with direct gaps over 1.2 eV, it missed the refractive index measured below the gap by 3% on average, while Abbe numbers were about a quarter too high, and absorption near the edge was often only half the measured."}, "notes": ["If p, d or f levels of Tl and I form a band edge, spin–orbit coupling mixes them, which can brighten a weak or forbidden transition, though not one that parity forbids, and can shrink the spread between polarisations.", "The onsets share the error of HSE06's gap. In our tests on 150 semiconductors to which it gave 1 to 4 eV, HSE06 missed the measured gap by 0.3 eV on average, and was up to about 1 eV too narrow in ionic ones.", "In our tests on five halides of Tl or Pb, HSE06's gap with the coupling was 0.4 to 1.0 eV narrower than the measured one.", "The remaining notes are on the crystal's structure and ground state.", "The gap in r²SCAN is typically 20 to 30% too narrow, by our tests."], "values": {"refractive_index_at_long_wavelengths": 1.88, "electronic_permittivity": 3.52, "refractive_index_at_589_nm": 1.92, "refractive_index_at_589_nm_by_polarisation": {"across c": 1.95, "along c": 1.85}, "birefringence_at_long_wavelengths": 0.09, "birefringence_at_589_nm": 0.099, "abbe_number": 29, "onset_of_direct_absorption_at_1_per_μm_eV": 4.01, "onset_above_band_gap_eV": 0.74, "onset_of_direct_absorption_at_10_per_μm_eV": 4.67, "direct_absorption_at_589_nm_per_μm": 0, "efficiency_of_an_ideal_solar_cell_0.5_μm_thick_by_direct_absorption_percent": 0.5}, "structure": {"cell": {"a": 5.546, "c": 10.319}, "sites": [["Tl", "2c", "1/3", "2/3", 0.25], ["Sr", "2b", 0, 0, 0], ["I", "2d", "2/3", "1/3", 0.25], ["O", "12i", 0.0495, 0.3942, 0.6442]], "relaxed_in": "r²SCAN", "starting_structure": "a guess, made by putting other elements into another crystal's structure, and relaxing or resizing it with learned potentials"}, "ground_state": {"method": "r²SCAN", "program": "dft", "energy_above_hull_meV_per_atom": 0, "magnetic_order": "none"}, "notes_on_the_results": {"notes": ["Every transition is moved up by 1.06 eV, which makes the least direct gap 3.30 eV, as in HSE06. The band gap in HSE06 is 3.27 eV, and without phonons nothing is absorbed between the two.", "The transition across r²SCAN's least direct gap, at Γ, is weak: its Kane energy 2|p|²/m is 0.05 eV, as a mean over polarisations (0.08 across c and 0.00 along c). That is summed over the 2 transitions within about 0.03 eV of the lowest. The first transition at that point whose mean Kane energy is 1 eV or more lies 1.13 eV higher.", "Direct absorption that is under 1 per μm, but can still matter in a thick piece, begins at the least direct gap of 3.30 eV.", "Some polarisation reaches 1 per μm at 3.98 eV, and at 4.07 eV all of them do, a spread of 0.09 eV. By axis, it is first reached at 3.98 eV across c and 4.07 eV along c.", "Up to 10 eV, the mean ε₂, smoothed by 0.1 eV, has peaks of 2.9 at 6.0 eV and 2.5 at 8.1 eV."]}, "run_times": {"this_property": ["HSE06 single point with band energies (18 atoms, 48 k-points, bands at 3 k-points): 72 s on 16 vCPUs (Intel Xeon).", "r²SCAN single point with independent-particle optics (18 atoms, 75 k-points, 144 bands, k·p interpolation between the k-points): 81 s on 4 vCPUs (Intel Xeon).", "r²SCAN single point with independent-particle optics (18 atoms, 75 k-points, 1 k-point for the optics, 37 empty bands): 15 s on 4 vCPUs (Intel Xeon).", "Together these used 26 vCPU-minutes."]}}